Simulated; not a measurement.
{"material": "amorphous Fe₆₆W₁₅B₁₀C₉", "nominal_atomic_percent": {"B": 10.0, "C": 9.0, "Fe": 66.0, "W": 15.0}, "how_its_cells_were_made": "The learned potential PET-OMat-S 1.0 cooled 4 melts of about 100 atoms (starting temperature 3700 to 3900 K) at 100 to 110 K/ps, with its pressure corrected to DFT's, to 45% of their starting temperature, and then to 300 K in a few ps. VASP, in r²SCAN at one k-point, with collinear spin from a ferromagnetic start, then relaxed each glass's atoms and volume at 0 K. So fast a quench leaves more disorder than a real glass has, and the composition may really crystallise or unmix.", "cell": "Number 2 of 4. One cell's values scatter about the glass's.", "atoms_in_the_cell": {"B": 10, "C": 9, "Fe": 66, "W": 15}, "structure": {"method": "A learned potential's quench, relaxed in r²SCAN by VASP.", "cubic_cell_side_angstrom": 10.399, "positions_angstrom": {"B": [[0.39, 9.28, 6.65], [2.78, 5.24, 9.03], [0.31, 5.38, 2.45], [2.62, 0.76, 4.88], [2.57, 8.57, 1.35], [0.02, 4.83, 6.26], [2.93, 10.13, 8.35], [8.72, 8.49, 1.07], [7.8, 1.47, 2.5], [2.9, 6.65, 4.31]], "C": [[5.26, 8.6, 5.69], [8.02, 9.62, 8.12], [0.86, 7.72, 9.39], [7.6, 4.47, 3.17], [4.59, 3.47, 4.15], [5.6, 9.12, 0.75], [9.16, 1.78, 5.67], [6.34, 6.13, 0.43], [5.38, 5.06, 6.91]], "Fe": [[6.76, 9.67, 6.68], [5.08, 0.98, 7.95], [8.7, 5.96, 2.13], [2.08, 5.25, 6.94], [6.48, 9.87, 9.5], [4.16, 6.37, 7.99], [8.92, 9.81, 9.83], [9.82, 8.28, 8.17], [2.39, 9.72, 6.32], [3.83, 1.55, 3.3], [4.95, 7.16, 3.87], [4.56, 10.3, 5.27], [1.38, 5.24, 4.52], [6.67, 8.94, 4.23], [5.51, 7.55, 9.73], [3.48, 7.65, 5.95], [7.2, 10.05, 1.71], [8.6, 5.94, 7.09], [1.2, 1.23, 3.27], [3.87, 9.42, 10.18], [6.4, 5.39, 8.67], [4.79, 9.52, 2.5], [9.84, 1.72, 9.55], [8.79, 0.36, 4.18], [8.83, 8.59, 3.09], [2.17, 6.79, 2.47], [3.13, 1.36, 9.63], [7.36, 4.38, 0.65], [2.63, 0.35, 1.53], [6.22, 0.81, 3.72], [1.4, 3.63, 2.74], [3.74, 4.83, 3.0], [0.46, 2.93, 7.15], [0.91, 0.45, 8.16], [7.92, 2.66, 4.26], [0.69, 0.98, 5.71], [8.77, 8.25, 5.78], [3.96, 5.2, 5.47], [1.29, 9.57, 10.15], [4.61, 8.87, 7.77], [9.24, 5.05, 4.45], [5.18, 0.95, 0.93], [0.75, 9.16, 2.3], [7.7, 1.8, 0.4], [6.52, 3.39, 7.36], [2.82, 7.21, 9.99], [1.06, 2.15, 0.9], [6.09, 5.6, 2.36], [2.87, 1.57, 7.07], [2.0, 8.16, 7.91], [10.03, 4.48, 0.47], [0.51, 7.02, 6.19], [7.58, 1.38, 8.43], [0.38, 9.34, 4.62], [8.68, 3.52, 6.45], [0.06, 7.08, 3.73], [10.39, 3.01, 4.67], [9.19, 0.25, 7.0], [7.09, 1.47, 6.06], [5.8, 2.76, 9.7], [7.58, 6.69, 4.15], [7.38, 7.84, 8.18], [6.78, 7.75, 1.73], [3.58, 2.8, 1.09], [4.92, 2.25, 5.67], [4.28, 7.25, 1.52]], "W": [[1.59, 3.33, 9.17], [4.61, 4.94, 0.07], [9.24, 3.18, 2.33], [6.17, 6.9, 6.26], [8.28, 6.67, 10.07], [2.57, 3.06, 5.08], [0.35, 5.79, 8.7], [8.57, 3.89, 8.95], [2.75, 9.01, 3.75], [0.26, 7.19, 0.86], [6.38, 4.46, 4.94], [9.65, 0.44, 1.59], [2.04, 4.99, 0.78], [5.97, 3.05, 2.41], [4.04, 3.7, 7.89]]}}, "density": {"method": "The volume that VASP's r²SCAN gave after the learned potential's quench.", "known_error": "Against 31 measured amorphous metals it was 3% high on average, and its root-mean-square error in a change was 9%.", "g_per_cm3": 9.83}}